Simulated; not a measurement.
{"material": "Pt(111) on MoN(10−11) (δ-MoN structure)", "family": "metal films on ceramics with which they would react", "design": {"metal": "Pt(111)", "substrate": "MoN(10-11)"}, "interface": "Pt(111) on MoN(10−11) (δ-MoN structure)", "metal_structure": "fcc", "model": "A clean film on a clean face, at 0 K. It is strained to a common cell with at least six of its atoms to a layer, and never to a smaller one or a multiple of that, even where the two lattices match, so it usually meets the face at many different sites. The work of adhesion is the work to part them, or twice the metal's surface energy if that is less. The contact angle follows from it by the Young–Dupré equation.", "method": "r²SCAN+rVV10 with PAW at 450 eV, in the DFT code. The learned potential PET-MAD searched for the face's reconstruction and the film's placing, and DFT relaxed the lowest that it found, with the ceramic's lower half held and the film's outer layers rigid. There is no dipole correction. The metal's surface energy is for the film's own strain, by r²SCAN+rVV10, with its own PAW datasets and a smooth cutoff centred on 570 eV. The crystal was strained in the plane as the film is, and its planes' spacing was relaxed. A slab of eight such planes, with one cell in the plane and so no room to reconstruct, was relaxed along its normal, and counted from that crystal. Left free, its planes had moved sideways by under 0.5 Å. With no strain that method gives 2.08 J/m², against 2.10 at 450 eV in the DFT code. Each material's crystal, the ceramic's surface energy and an insulator's band edges were calculated once beforehand, and aren't among this design's timed runs. The crystals and edges are from the DFT code, and a surface energy whose method isn't given above is from the DFT code.", "check_against_measurements": {"summary": "This method failed its check. On 45 pairs that would react, changes in the work of adhesion were 1.3 J/m² from those of liquid drops, mostly read at second hand, where 0.45 was allowed and predicting none gives 0.94. Under half of the large changes had the right sign. The drops' works were divided by 0.78, for temperature. A real drop lies on the products of its reaction, while this film lies on the unreacted crystal. The angle was not scored, and the height and any barrier are unchecked.", "properties": {}}, "caution": "Some of these results are doubtful; see the notes after them.", "work_of_adhesion_J_per_m2": 3.79, "work_to_part_J_per_m2": 3.79, "work_to_part_before_sides_relax_J_per_m2": 4.41, "work_to_part_by_PET_MAD_J_per_m2": 2.86, "given_back_as_sides_relax_J_per_m2": {"film": 0.29, "ceramic": 0.33}, "contact_angle_degrees": 50, "metal_surface_energy_J_per_m2": 2.31, "ceramic_surface_energy_mean_of_both_faces_J_per_m2": 2.66, "first_layer_above_highest_ceramic_atom_angstrom": 1.91, "first_layer_to_nearest_ceramic_atom": {"Pt–N": {"least_angstrom": 2.03, "mean_angstrom": 2.53, "film_atoms": 12, "film_atoms_near_the_least": 8, "near_means_within_angstrom": 0.35}, "Pt–Mo": {"least_angstrom": 2.62, "mean_angstrom": 2.78, "film_atoms": 12, "film_atoms_near_the_least": 12, "near_means_within_angstrom": 0.35}}, "in_the_top_angstrom_of_a_cell_of_the_bare_face": "4 N and 4 Mo", "area_angstrom2": 85.9, "film_principal_strains": [0.0401, 0.0309], "angle_as_laid_between_film_shortest_in_plane_bond_and_face_shortest_repeat_degrees": 0.0, "k_mesh": [5, 2, 1], "crystals": ["MoN is indexed in P63mc, with a = 5.723 Å, c = 5.630 Å, as DFT relaxed it. It started from the Crystallography Open Database's entry 1532798, which PET-MAD relaxed first."], "structure_relaxed_by_PET_MAD": {"cell_angstrom": [[-2.04, 5.347, 0.0], [-14.016, -5.347, 0.0], [0.0, 0.0, 29.666]], "elements": ["N", "N", "N", "N", "Mo", "Mo", "Mo", "Mo", "Mo", "Mo", "Mo", "Mo", "N", "N", "N", "N", "N", "N", "N", "N", "Mo", "Mo", "Mo", "Mo", "Mo", "Mo", "Mo", "Mo", "N", "N", "N", "N", "N", "N", "N", "N", "Mo", "Mo", "Mo", "Mo", "Mo", "Mo", "Mo", "Mo", "N", "N", "N", "N", "N", "N", "N", "N", "Mo", "Mo", "Mo", "Mo", "Mo", "Mo", "Mo", "Mo", "N", "N", "N", "N", "N", "N", "N", "N", "Mo", "Mo", "Mo", "Mo", "Mo", "Mo", "Mo", "Mo", "N", "N", "N", "N", "N", "N", "N", "N", "Mo", "Mo", "Mo", "Mo", "Mo", "Mo", "Mo", "Mo", "N", "N", "N", "N", "Pt", "Pt", "Pt", "Pt", "Pt", "Pt", "Pt", "Pt", "Pt", "Pt", "Pt", "Pt", "Pt", "Pt", "Pt", "Pt", "Pt", "Pt", "Pt", "Pt", "Pt", "Pt", "Pt", "Pt", "Pt", "Pt", "Pt", "Pt", "Pt", "Pt", "Pt", "Pt", "Pt", "Pt", "Pt", "Pt", "Pt", "Pt", "Pt", "Pt", "Pt", "Pt", "Pt", "Pt", "Pt", "Pt", "Pt", "Pt"], "positions_angstrom": [[-5.031, 4.206, 5.5], [-11.019, -1.142, 5.5], [-4.025, 1.526, 5.52], [-12.053, 1.526, 5.52], [-1.941, 2.321, 5.948], [-9.969, 2.321, 5.948], [-4.831, -0.323, 5.96], [-12.859, -0.323, 5.96], [-5.856, 2.369, 5.959], [-11.844, -2.978, 5.959], [-2.977, 4.99, 5.964], [-8.965, -0.358, 5.964], [-6.966, 0.403, 6.04], [-14.994, 0.403, 6.04], [-5.957, -2.271, 6.036], [-13.986, -2.271, 6.036], [-1.997, 0.79, 7.403], [-10.025, 0.79, 7.403], [-3.0, 3.429, 7.4], [-8.989, -1.918, 7.4], [-5.073, 4.184, 7.582], [-11.061, -1.164, 7.582], [-7.022, -1.127, 7.509], [-15.05, -1.127, 7.509], [-8.029, 1.51, 7.502], [-14.017, -3.837, 7.502], [-4.049, 1.525, 7.6], [-10.037, -3.823, 7.6], [-6.006, 2.297, 8.037], [-11.995, -3.05, 8.037], [-4.983, -0.368, 8.037], [-13.012, -0.368, 8.037], [-8.805, 2.761, 9.15], [-14.794, -2.587, 9.15], [-7.881, 0.061, 9.165], [-13.87, -5.287, 9.165], [-5.819, 0.828, 9.644], [-13.848, 0.828, 9.644], [-2.784, 3.406, 9.602], [-8.772, -1.941, 9.602], [-1.848, 0.952, 9.602], [-9.876, 0.952, 9.602], [-4.758, -1.815, 9.653], [-12.786, -1.815, 9.653], [-2.736, -1.044, 9.768], [-10.764, -1.044, 9.768], [-3.882, 1.582, 9.885], [-9.87, -3.766, 9.885], [-5.916, -0.724, 11.151], [-13.936, -0.737, 11.15], [-6.908, 1.969, 11.142], [-12.893, -3.393, 11.141], [-8.957, 2.684, 11.31], [-14.938, -2.682, 11.309], [-4.936, 2.784, 11.313], [-10.92, -2.568, 11.303], [-3.876, -0.016, 11.306], [-11.903, -0.021, 11.313], [-7.98, 0.083, 11.292], [-13.954, -5.305, 11.289], [-1.904, 0.792, 11.771], [-9.944, 0.813, 11.775], [-2.895, 3.48, 11.763], [-8.888, -1.843, 11.76], [-4.704, 1.285, 12.898], [-10.682, -4.09, 12.897], [-5.78, 3.94, 12.956], [-11.751, -1.445, 12.953], [-3.701, 4.678, 13.446], [-9.704, -0.635, 13.449], [-6.708, 2.001, 13.344], [-12.681, -3.403, 13.331], [-5.739, -0.556, 13.335], [-13.734, -0.614, 13.343], [-2.683, 2.038, 13.436], [-8.68, -3.287, 13.437], [-8.744, 2.836, 13.539], [-14.701, -2.596, 13.539], [-7.77, 0.158, 13.58], [-13.717, -5.288, 13.574], [-3.787, 3.142, 14.817], [-9.765, -2.187, 14.833], [-2.743, 0.478, 14.817], [-10.794, 0.485, 14.803], [-4.837, 1.21, 15.071], [-12.87, 1.209, 15.069], [-0.788, 1.223, 15.079], [-8.85, 1.289, 15.1], [-1.788, 3.846, 15.097], [-7.798, -1.438, 15.086], [-5.927, 3.97, 15.075], [-11.852, -1.555, 15.07], [-5.76, -0.622, 15.433], [-13.692, -0.684, 15.428], [-6.708, 2.088, 15.426], [-12.733, -3.373, 15.43], [-8.743, 0.069, 17.384], [-9.777, 2.746, 17.399], [-11.683, 0.824, 17.536], [-13.673, -1.091, 17.462], [-12.69, 3.501, 17.539], [-14.679, 1.581, 17.468], [-16.544, -0.531, 17.384], [-18.232, -3.006, 17.531], [-17.567, 2.134, 17.395], [-19.243, -0.324, 17.53], [-6.978, 2.397, 17.457], [-7.983, 5.086, 17.469], [-7.313, 0.893, 19.687], [-8.331, 3.562, 19.685], [-10.119, 1.338, 19.722], [-12.035, -0.779, 19.71], [-11.136, 4.017, 19.724], [-13.055, 1.896, 19.711], [-14.932, -0.187, 19.688], [-16.725, -2.388, 19.724], [-15.952, 2.49, 19.687], [-17.742, 0.283, 19.726], [-19.568, -2.071, 19.705], [-20.586, 0.602, 19.707], [-5.814, 1.612, 21.899], [-6.834, 4.286, 21.899], [-8.66, 2.058, 21.899], [-10.486, -0.17, 21.899], [-9.68, 4.732, 21.899], [-11.506, 2.504, 21.899], [-13.332, 0.276, 21.899], [-15.158, -1.952, 21.899], [-14.352, 2.949, 21.899], [-16.178, 0.721, 21.899], [-18.004, -1.507, 21.899], [-19.024, 1.167, 21.899], [-8.929, 0.424, 24.166], [-9.949, 3.098, 24.166], [-11.775, 0.87, 24.166], [-13.601, -1.358, 24.166], [-12.795, 3.543, 24.166], [-14.621, 1.315, 24.166], [-16.447, -0.913, 24.166], [-18.273, -3.141, 24.166], [-17.467, 1.761, 24.166], [-19.293, -0.467, 24.166], [-7.103, 2.652, 24.166], [-8.123, 5.326, 24.166]]}, "structure_relaxed_by_DFT": {"cell_angstrom": [[-2.04, 5.347, 0.0], [-14.016, -5.347, 0.0], [0.0, 0.0, 29.666]], "elements": ["N", "N", "N", "N", "Mo", "Mo", "Mo", "Mo", "Mo", "Mo", "Mo", "Mo", "N", "N", "N", "N", "N", "N", "N", "N", "Mo", "Mo", "Mo", "Mo", "Mo", "Mo", "Mo", "Mo", "N", "N", "N", "N", "N", "N", "N", "N", "Mo", "Mo", "Mo", "Mo", "Mo", "Mo", "Mo", "Mo", "N", "N", "N", "N", "N", "N", "N", "N", "Mo", "Mo", "Mo", "Mo", "Mo", "Mo", "Mo", "Mo", "N", "N", "N", "N", "N", "N", "N", "N", "Mo", "Mo", "Mo", "Mo", "Mo", "Mo", "Mo", "Mo", "N", "N", "N", "N", "N", "N", "N", "N", "Mo", "Mo", "Mo", "Mo", "Mo", "Mo", "Mo", "Mo", "N", "N", "N", "N", "Pt", "Pt", "Pt", "Pt", "Pt", "Pt", "Pt", "Pt", "Pt", "Pt", "Pt", "Pt", "Pt", "Pt", "Pt", "Pt", "Pt", "Pt", "Pt", "Pt", "Pt", "Pt", "Pt", "Pt", "Pt", "Pt", "Pt", "Pt", "Pt", "Pt", "Pt", "Pt", "Pt", "Pt", "Pt", "Pt", "Pt", "Pt", "Pt", "Pt", "Pt", "Pt", "Pt", "Pt", "Pt", "Pt", "Pt", "Pt"], "positions_angstrom": [[-5.031, 4.206, 5.5], [-11.019, -1.142, 5.5], [-4.025, 1.526, 5.52], [-12.053, 1.526, 5.52], [-1.941, 2.321, 5.948], [-9.969, 2.321, 5.948], [-4.831, -0.323, 5.96], [-12.859, -0.323, 5.96], [-5.856, 2.369, 5.959], [-11.844, -2.978, 5.959], [-2.977, 4.99, 5.964], [-8.965, -0.358, 5.964], [-6.966, 0.403, 6.04], [-14.994, 0.403, 6.04], [-5.957, -2.271, 6.036], [-13.986, -2.271, 6.036], [-1.997, 0.79, 7.403], [-10.025, 0.79, 7.403], [-3.0, 3.429, 7.4], [-8.989, -1.918, 7.4], [-5.073, 4.184, 7.582], [-11.061, -1.164, 7.582], [-7.022, -1.127, 7.509], [-15.05, -1.127, 7.509], [-8.029, 1.51, 7.502], [-14.017, -3.837, 7.502], [-4.049, 1.525, 7.6], [-10.037, -3.823, 7.6], [-6.006, 2.297, 8.037], [-11.995, -3.05, 8.037], [-4.983, -0.368, 8.037], [-13.012, -0.368, 8.037], [-8.805, 2.761, 9.15], [-14.794, -2.587, 9.15], [-7.881, 0.061, 9.165], [-13.87, -5.287, 9.165], [-5.819, 0.828, 9.644], [-13.848, 0.828, 9.644], [-2.784, 3.406, 9.602], [-8.772, -1.941, 9.602], [-1.848, 0.952, 9.602], [-9.876, 0.952, 9.602], [-4.758, -1.815, 9.653], [-12.786, -1.815, 9.653], [-2.736, -1.044, 9.768], [-10.764, -1.044, 9.768], [-3.882, 1.582, 9.885], [-9.87, -3.766, 9.885], [-5.911, -0.733, 11.111], [-13.934, -0.742, 11.115], [-6.889, 1.989, 11.117], [-12.874, -3.367, 11.11], [-8.922, 2.652, 11.319], [-14.902, -2.716, 11.322], [-4.928, 2.803, 11.337], [-10.914, -2.554, 11.336], [-3.875, -0.02, 11.326], [-11.898, -0.024, 11.326], [-7.94, 0.12, 11.328], [-13.922, -5.243, 11.33], [-1.906, 0.789, 11.777], [-9.942, 0.814, 11.777], [-2.872, 3.479, 11.748], [-8.868, -1.847, 11.748], [-4.717, 1.266, 12.898], [-10.706, -4.087, 12.909], [-5.836, 3.895, 13.001], [-11.821, -1.458, 12.996], [-3.741, 4.612, 13.419], [-9.744, -0.69, 13.411], [-6.742, 1.894, 13.256], [-12.73, -3.486, 13.251], [-5.811, -0.544, 13.26], [-13.826, -0.57, 13.254], [-2.714, 2.03, 13.42], [-8.715, -3.282, 13.428], [-8.746, 2.807, 13.5], [-14.722, -2.584, 13.498], [-7.813, 0.101, 13.534], [-13.786, -5.292, 13.536], [-3.824, 3.103, 14.877], [-9.821, -2.221, 14.872], [-2.713, 0.47, 14.855], [-10.752, 0.5, 14.859], [-4.818, 1.126, 15.06], [-12.84, 1.059, 15.077], [-0.786, 1.25, 15.022], [-8.831, 1.294, 15.022], [-1.784, 3.841, 15.024], [-7.787, -1.46, 15.026], [-5.934, 4.027, 15.145], [-11.876, -1.374, 15.132], [-5.824, -0.676, 15.353], [-13.821, -0.74, 15.342], [-6.713, 2.065, 15.298], [-12.691, -3.33, 15.294], [-8.432, -0.014, 17.301], [-9.437, 2.65, 17.313], [-11.133, 0.392, 17.156], [-13.611, -0.819, 17.369], [-12.118, 3.076, 17.102], [-14.575, 1.868, 17.318], [-16.356, -0.239, 17.295], [-18.089, -2.322, 17.093], [-17.378, 2.408, 17.314], [-19.143, 0.339, 17.163], [-6.719, 2.264, 17.32], [-7.775, 4.96, 17.377], [-7.2, 0.942, 19.565], [-8.222, 3.595, 19.583], [-10.068, 1.283, 19.534], [-11.909, -0.762, 19.489], [-11.078, 3.956, 19.521], [-12.929, 1.922, 19.466], [-14.825, -0.149, 19.585], [-16.72, -2.32, 19.518], [-15.826, 2.517, 19.564], [-17.726, 0.355, 19.531], [-19.444, -2.031, 19.463], [-20.47, 0.646, 19.501], [-5.765, 1.62, 21.707], [-6.785, 4.294, 21.707], [-8.611, 2.066, 21.707], [-10.437, -0.162, 21.707], [-9.631, 4.739, 21.707], [-11.457, 2.511, 21.707], [-13.283, 0.283, 21.707], [-15.109, -1.945, 21.707], [-14.303, 2.957, 21.707], [-16.129, 0.729, 21.707], [-17.955, -1.499, 21.707], [-18.975, 1.174, 21.707], [-8.879, 0.432, 23.974], [-9.9, 3.105, 23.974], [-11.726, 0.877, 23.974], [-13.552, -1.351, 23.974], [-12.746, 3.551, 23.974], [-14.572, 1.323, 23.974], [-16.398, -0.905, 23.974], [-18.224, -3.133, 23.974], [-17.418, 1.769, 23.974], [-19.244, -0.46, 23.974], [-7.053, 2.66, 23.974], [-8.073, 5.334, 23.974]]}, "notes_on_the_results": {"warnings": ["The first layer's atoms have moved sideways against one another by 0.6 Å in rms, so that layer has turned or rearranged under the rest of the film, and the results are for that structure. In PET-MAD this placing takes 2.86 J/m² to part, against a median of 2.86 for all 16.", "To fit the cell, the film's area is enlarged by over 5%. The metal's surface energy is that strained film's. The comparison with measurements used unstrained ones, so it doesn't test this one.", "The work to part, the contact angle and any cap on the work of adhesion are the strained film's too. A thick film or a drop would shed the strain, and its values would need a less strained cell.", "By PET-MAD's energies of known phases, these two would react, by 0.04 eV an atom. This is their contact before any new phase has grown."]}, "run_times": ["search of a film's placings with PET-MAD (144 atoms): 111 s on 16 vCPUs (AMD EPYC).", "r²SCAN+rVV10 relaxation of a slab, 6 runs (48 to 144 atoms): 117 to 4,888 s each on 16 vCPUs (Intel Xeon).", "r²SCAN+rVV10 relaxation of a metal's crystal and slab, 4 runs (8 atoms): 28 to 156 s each on 16 vCPUs (AMD EPYC, Intel Xeon)."]}